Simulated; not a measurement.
{"material": "amorphous Nb₀.₉Zr₀.₁O₂.₄₅ on 4H-SiC", "family": "amorphous insulators on GaN and silicon carbide", "design": {"channel": "4H-SiC", "host": "Nb", "guest": "Zr", "share": 0.1, "nitrogen": 0}, "what": "one periodic stack of amorphous Nb₀.₉Zr₀.₁O₂.₄₅ and 4H-SiC(0001), with two interfaces", "formula": "Nb24Zr3C120H24O78Si120", "method": "Quenched from the melt with the learned potential PET-MAD, and partly relaxed in r²SCAN with the channel's inner planes held. The barriers use this stack's line-up, HSE06 edges for the channel, and dielectric-dependent PBE0 edges for the vibrating glass. The channel is two mirrored halves, whose backs are capped with hydrogen and face each other across a gap.", "check_against_measurements": {"summary": "Barriers for holes were compared with 18 photoemission values from three groups, mostly of simple oxides on GaN. A change of insulator within one group's values was 0.63 eV off, against 1.03 eV for predicting no change, but among the metal oxides alone it was hardly better than predicting no change. Barriers for electrons failed the same check (1.6 eV off, no better than no change), and oxynitrides, the interface's own dipole and the other properties are unchecked.", "properties": {"barrier for holes": {"bar": "missed, with an error in a change of 0.63 eV, where 0.5 was allowed and predicting no change gives 1.03", "least_change_taken_as_resolved": "0.65 eV"}}, "failed": {"barrier for electrons": "an error in a change of 1.63 eV, against a bar of 0.50 and 1.60 for predicting no change"}}, "known_limit": "Against 12 measured cases on GaN and SiC, ten of this method's conduction edges were within about 0.8 eV, as often high as low. MgO's was about 3 eV too low, and that of an oxide of Al and Ti 1.5 eV too high. So a change in the barrier for electrons between insulators was no better than predicting none.", "caveats": ["By our own rule, a cell is partly crystallised if its cations' strongest Bragg peak is over half a perfect crystal's. Glassy ones have 0.15 to 0.4 of it, and some lie between.", "The hybrid's gaps of these glasses can miss those of real films by about 2 eV either way. Silica's is 9.9 eV against a measured 8.9 (Afanas'ev and Stesmans, 2000), and MgO's barriers on GaN are 2.3 eV for holes and 0.1 for electrons, against a measured 1.2 and 2.8 (Supardan and colleagues, 2019)."], "quench_ps": 13.8, "partly_crystallised": false, "strongest_bragg_peak_of_the_cations": 0.335, "barriers_ev": {"electrons": -0.626, "holes": 2.872}, "r2scan_gap_at_one_k_point_ev": 1.188, "largest_force_left_ev_angstrom": 0.105, "structure_from_learned_potential": {"lattice_angstrom": [[9.228, 5.328, 0.0], [-9.228, 5.328, 0.0], [0.0, 0.0, 49.009]], "sites_fractional": [["Si", 0.9973, 0.4992, 0.56], ["Si", 0.1675, 0.8348, 0.5582], ["Si", 0.9999, 0.0004, 0.5585], ["Si", 0.165, 0.3326, 0.5592], ["Si", 0.3352, 0.6698, 0.5598], ["Si", 0.3347, 0.1714, 0.5592], ["Si", 0.5008, 0.5019, 0.5594], ["Si", 0.6656, 0.8327, 0.5589], ["Si", 0.5009, 0.0042, 0.5586], ["Si", 0.6692, 0.3355, 0.5588], ["Si", 0.8346, 0.6708, 0.5586], ["Si", 0.8357, 0.1683, 0.5592], ["C", 0.1668, 0.6659, 0.5469], ["C", 0.334, 0.0038, 0.5461], ["C", 0.1665, 0.1673, 0.5461], ["C", 0.3331, 0.5016, 0.5471], ["C", 0.5003, 0.8355, 0.5463], ["C", 0.5021, 0.3363, 0.5464], ["C", 0.6661, 0.6671, 0.546], ["C", 0.8325, 0.9999, 0.5464], ["C", 0.6687, 0.1682, 0.5463], ["C", 0.8342, 0.5033, 0.5462], ["C", 0.0015, 0.8355, 0.5458], ["C", 0.0004, 0.3348, 0.5461], ["Si", 0.1666, 0.6659, 0.5082], ["Si", 0.3334, 0.0009, 0.5078], ["Si", 0.1665, 0.1666, 0.5078], ["Si", 0.333, 0.5004, 0.5082], ["Si", 0.4999, 0.8336, 0.5079], ["Si", 0.5005, 0.334, 0.5079], ["Si", 0.6663, 0.6664, 0.5078], ["Si", 0.8329, 0.0, 0.5079], ["Si", 0.6672, 0.1668, 0.5079], ["Si", 0.8335, 0.5006, 0.5079], ["Si", 0.0003, 0.8338, 0.5076], ["Si", 0.0001, 0.3337, 0.5079], ["C", 0.1667, 0.5, 0.4951], ["C", 0.3333, 0.8333, 0.4951], ["C", 0.1667, 1.0, 0.4951], ["C", 0.3333, 0.3333, 0.4951], ["C", 0.5, 0.6667, 0.4951], ["C", 0.5, 0.1667, 0.4951], ["C", 0.6667, 0.5, 0.4951], ["C", 0.8333, 0.8333, 0.4951], ["C", 0.6667, 1.0, 0.4951], ["C", 0.8333, 0.3333, 0.4951], ["C", 0.0, 0.6667, 0.4951], ["C", 0.0, 0.1667, 0.4951], ["Si", 0.1667, 0.5, 0.4564], ["Si", 0.3333, 0.8333, 0.4564], ["Si", 0.1667, 1.0, 0.4564], ["Si", 0.3333, 0.3333, 0.4564], ["Si", 0.5, 0.6667, 0.4564], ["Si", 0.5, 0.1667, 0.4564], ["Si", 0.6667, 0.5, 0.4564], ["Si", 0.8333, 0.8333, 0.4564], ["Si", 0.6667, 1.0, 0.4564], ["Si", 0.8333, 0.3333, 0.4564], ["Si", 0.0, 0.6667, 0.4564], ["Si", 0.0, 0.1667, 0.4564], ["C", 0.1667, 0.6667, 0.4435], ["C", 0.3333, 0.0, 0.4435], ["C", 0.1667, 0.1667, 0.4435], ["C", 0.3333, 0.5, 0.4435], ["C", 0.5, 0.8333, 0.4435], ["C", 0.5, 0.3333, 0.4435], ["C", 0.6667, 0.6667, 0.4435], ["C", 0.8333, 0.0, 0.4435], ["C", 0.6667, 0.1667, 0.4435], ["C", 0.8333, 0.5, 0.4435], ["C", 0.0, 0.8333, 0.4435], ["C", 0.0, 0.3333, 0.4435], ["Si", 0.1667, 0.6667, 0.405], ["Si", 0.3333, 0.0, 0.405], ["Si", 0.1667, 0.1667, 0.405], ["Si", 0.3333, 0.5, 0.405], ["Si", 0.5, 0.8333, 0.405], ["Si", 0.5, 0.3333, 0.405], ["Si", 0.6667, 0.6667, 0.405], ["Si", 0.8333, 0.0, 0.405], ["Si", 0.6667, 0.1667, 0.405], ["Si", 0.8333, 0.5, 0.405], ["Si", 0.0, 0.8333, 0.405], ["Si", 0.0, 0.3333, 0.405], ["C", 1.0, 0.5, 0.3923], ["C", 0.1667, 0.8333, 0.3923], ["C", 0.0, 0.0, 0.3923], ["C", 0.1667, 0.3333, 0.3923], ["C", 0.3333, 0.6667, 0.3923], ["C", 0.3333, 0.1667, 0.3923], ["C", 0.5, 0.5, 0.3923], ["C", 0.6667, 0.8333, 0.3923], ["C", 0.5, 1.0, 0.3923], ["C", 0.6667, 0.3333, 0.3923], ["C", 0.8333, 0.6667, 0.3923], ["C", 0.8333, 0.1667, 0.3923], ["Si", 1.0, 0.5, 0.3537], ["Si", 0.1667, 0.8333, 0.3537], ["Si", 0.0, 0.0, 0.3537], ["Si", 0.1667, 0.3333, 0.3537], ["Si", 0.3333, 0.6667, 0.3537], ["Si", 0.3333, 0.1667, 0.3537], ["Si", 0.5, 0.5, 0.3537], ["Si", 0.6667, 0.8333, 0.3537], ["Si", 0.5, 1.0, 0.3537], ["Si", 0.6667, 0.3333, 0.3537], ["Si", 0.8333, 0.6667, 0.3537], ["Si", 0.8333, 0.1667, 0.3537], ["C", 0.1667, 0.6667, 0.3408], ["C", 0.3333, 0.0, 0.3408], ["C", 0.1667, 0.1667, 0.3408], ["C", 0.3333, 0.5, 0.3408], ["C", 0.5, 0.8333, 0.3408], ["C", 0.5, 0.3333, 0.3408], ["C", 0.6667, 0.6667, 0.3408], ["C", 0.8333, 0.0, 0.3408], ["C", 0.6667, 0.1667, 0.3408], ["C", 0.8333, 0.5, 0.3408], ["C", 0.0, 0.8333, 0.3408], ["C", 0.0, 0.3333, 0.3408], ["H", 0.1667, 0.6667, 0.319], ["H", 0.3333, 0.0, 0.319], ["H", 0.1667, 0.1667, 0.319], ["H", 0.3333, 0.5, 0.319], ["H", 0.5, 0.8333, 0.319], ["H", 0.5, 0.3333, 0.319], ["H", 0.6667, 0.6667, 0.319], ["H", 0.8333, 0.0, 0.319], ["H", 0.6667, 0.1667, 0.319], ["H", 0.8333, 0.5, 0.319], ["H", 0.0, 0.8333, 0.319], ["H", 0.0, 0.3333, 0.319], ["Si", 0.0014, 0.5024, 0.0005], ["Si", 0.1665, 0.8347, 0.9987], ["Si", 0.0017, 0.0081, 0.9987], ["Si", 0.1705, 0.3374, 0.0002], ["Si", 0.3331, 0.6667, 0.9998], ["Si", 0.33, 0.1654, 0.0019], ["Si", 0.4989, 0.5032, 0.9992], ["Si", 0.6687, 0.8392, 0.9993], ["Si", 0.4979, 0.0045, 0.9988], ["Si", 0.6686, 0.3375, 0.9999], ["Si", 0.8362, 0.6721, 0.9999], ["Si", 0.8342, 0.1738, 0.9983], ["C", 0.1676, 0.6698, 0.0123], ["C", 0.3317, 0.9992, 0.0131], ["C", 0.1664, 0.1703, 0.0136], ["C", 0.3348, 0.5028, 0.0135], ["C", 0.5004, 0.8371, 0.0115], ["C", 0.5001, 0.336, 0.012], ["C", 0.6669, 0.6702, 0.0118], ["C", 0.8339, 0.0052, 0.0117], ["C", 0.6659, 0.1688, 0.0123], ["C", 0.8347, 0.5041, 0.0131], ["C", 0.0027, 0.8396, 0.0121], ["C", 0.0021, 0.3358, 0.0126], ["Si", 0.1668, 0.6673, 0.0511], ["Si", 0.3328, 0.9992, 0.0514], ["Si", 0.1661, 0.167, 0.0516], ["Si", 0.3335, 0.5003, 0.0515], ["Si", 0.5002, 0.8342, 0.0507], ["Si", 0.5002, 0.3341, 0.0511], ["Si", 0.6665, 0.6673, 0.0509], ["Si", 0.8335, 0.0011, 0.0507], ["Si", 0.6665, 0.1667, 0.0509], ["Si", 0.8336, 0.5007, 0.0513], ["Si", 0.0009, 0.8348, 0.0508], ["Si", 0.0003, 0.3334, 0.0511], ["C", 0.1667, 0.5, 0.0641], ["C", 0.3333, 0.8333, 0.0641], ["C", 0.1667, 1.0, 0.0641], ["C", 0.3333, 0.3333, 0.0641], ["C", 0.5, 0.6667, 0.0641], ["C", 0.5, 0.1667, 0.0641], ["C", 0.6667, 0.5, 0.0641], ["C", 0.8333, 0.8333, 0.0641], ["C", 0.6667, 1.0, 0.0641], ["C", 0.8333, 0.3333, 0.0641], ["C", 0.0, 0.6667, 0.0641], ["C", 0.0, 0.1667, 0.0641], ["Si", 0.1667, 0.5, 0.1028], ["Si", 0.3333, 0.8333, 0.1028], ["Si", 0.1667, 1.0, 0.1028], ["Si", 0.3333, 0.3333, 0.1028], ["Si", 0.5, 0.6667, 0.1028], ["Si", 0.5, 0.1667, 0.1028], ["Si", 0.6667, 0.5, 0.1028], ["Si", 0.8333, 0.8333, 0.1028], ["Si", 0.6667, 1.0, 0.1028], ["Si", 0.8333, 0.3333, 0.1028], ["Si", 0.0, 0.6667, 0.1028], ["Si", 0.0, 0.1667, 0.1028], ["C", 0.1667, 0.6667, 0.1156], ["C", 0.3333, 0.0, 0.1156], ["C", 0.1667, 0.1667, 0.1156], ["C", 0.3333, 0.5, 0.1156], ["C", 0.5, 0.8333, 0.1156], ["C", 0.5, 0.3333, 0.1156], ["C", 0.6667, 0.6667, 0.1156], ["C", 0.8333, 0.0, 0.1156], ["C", 0.6667, 0.1667, 0.1156], ["C", 0.8333, 0.5, 0.1156], ["C", 0.0, 0.8333, 0.1156], ["C", 0.0, 0.3333, 0.1156], ["Si", 0.1667, 0.6667, 0.1541], ["Si", 0.3333, 0.0, 0.1541], ["Si", 0.1667, 0.1667, 0.1541], ["Si", 0.3333, 0.5, 0.1541], ["Si", 0.5, 0.8333, 0.1541], ["Si", 0.5, 0.3333, 0.1541], ["Si", 0.6667, 0.6667, 0.1541], ["Si", 0.8333, 0.0, 0.1541], ["Si", 0.6667, 0.1667, 0.1541], ["Si", 0.8333, 0.5, 0.1541], ["Si", 0.0, 0.8333, 0.1541], ["Si", 0.0, 0.3333, 0.1541], ["C", 1.0, 0.5, 0.1669], ["C", 0.1667, 0.8333, 0.1669], ["C", 0.0, 0.0, 0.1669], ["C", 0.1667, 0.3333, 0.1669], ["C", 0.3333, 0.6667, 0.1669], ["C", 0.3333, 0.1667, 0.1669], ["C", 0.5, 0.5, 0.1669], ["C", 0.6667, 0.8333, 0.1669], ["C", 0.5, 1.0, 0.1669], ["C", 0.6667, 0.3333, 0.1669], ["C", 0.8333, 0.6667, 0.1669], ["C", 0.8333, 0.1667, 0.1669], ["Si", 1.0, 0.5, 0.2055], ["Si", 0.1667, 0.8333, 0.2055], ["Si", 0.0, 0.0, 0.2055], ["Si", 0.1667, 0.3333, 0.2055], ["Si", 0.3333, 0.6667, 0.2055], ["Si", 0.3333, 0.1667, 0.2055], ["Si", 0.5, 0.5, 0.2055], ["Si", 0.6667, 0.8333, 0.2055], ["Si", 0.5, 1.0, 0.2055], ["Si", 0.6667, 0.3333, 0.2055], ["Si", 0.8333, 0.6667, 0.2055], ["Si", 0.8333, 0.1667, 0.2055], ["C", 0.1667, 0.6667, 0.2184], ["C", 0.3333, 0.0, 0.2184], ["C", 0.1667, 0.1667, 0.2184], ["C", 0.3333, 0.5, 0.2184], ["C", 0.5, 0.8333, 0.2184], ["C", 0.5, 0.3333, 0.2184], ["C", 0.6667, 0.6667, 0.2184], ["C", 0.8333, 0.0, 0.2184], ["C", 0.6667, 0.1667, 0.2184], ["C", 0.8333, 0.5, 0.2184], ["C", 0.0, 0.8333, 0.2184], ["C", 0.0, 0.3333, 0.2184], ["H", 0.1667, 0.6667, 0.2402], ["H", 0.3333, 0.0, 0.2402], ["H", 0.1667, 0.1667, 0.2402], ["H", 0.3333, 0.5, 0.2402], ["H", 0.5, 0.8333, 0.2402], ["H", 0.5, 0.3333, 0.2402], ["H", 0.6667, 0.6667, 0.2402], ["H", 0.8333, 0.0, 0.2402], ["H", 0.6667, 0.1667, 0.2402], ["H", 0.8333, 0.5, 0.2402], ["H", 0.0, 0.8333, 0.2402], ["H", 0.0, 0.3333, 0.2402], ["O", 0.1345, 0.9599, 0.9254], ["O", 0.6411, 0.0674, 0.7401], ["O", 0.3829, 0.5127, 0.6365], ["O", 0.3668, 0.8922, 0.9104], ["O", 0.485, 0.3141, 0.6434], ["O", 0.1251, 0.6666, 0.7373], ["O", 0.685, 0.3476, 0.9668], ["O", 0.6973, 0.011, 0.6865], ["O", 0.6896, 0.7086, 0.6377], ["O", 0.5181, 0.672, 0.9191], ["O", 0.0214, 0.2221, 0.7809], ["Nb", 0.1049, 0.8214, 0.6745], ["O", 0.9099, 0.3948, 0.7522], ["O", 0.7551, 0.9125, 0.7656], ["O", 0.343, 0.1938, 0.5922], ["Nb", 0.6488, 0.3269, 0.6707], ["Zr", 0.9743, 0.7447, 0.9347], ["O", 0.8036, 0.4775, 0.6429], ["Nb", 0.8381, 0.3647, 0.9434], ["O", 0.9534, 0.689, 0.8396], ["O", 0.0114, 0.0319, 0.9656], ["Nb", 0.5447, 0.09, 0.7717], ["O", 0.2976, 0.908, 0.6533], ["O", 0.9232, 0.084, 0.7296], ["O", 0.378, 0.1657, 0.9216], ["Nb", 0.4251, 0.9732, 0.8428], ["O", 0.3301, 0.6486, 0.9667], ["Nb", 0.2402, 0.7092, 0.8925], ["O", 0.0813, 0.4132, 0.706], ["Nb", 0.5206, 0.6855, 0.6218], ["Zr", 0.3379, 0.8588, 0.615], ["O", 0.9119, 0.8, 0.6817], ["Nb", 0.9638, 0.5163, 0.8497], ["O", 0.8552, 0.6207, 0.727], ["O", 0.6817, 0.3346, 0.5918], ["Nb", 0.7586, 0.6653, 0.7032], ["O", 0.1665, 0.8313, 0.9644], ["O", 0.0471, 0.9391, 0.7523], ["Nb", 0.7369, 0.1798, 0.8931], ["O", 0.6723, 0.2033, 0.6425], ["Nb", 0.7296, 0.9737, 0.723], ["O", 0.3523, 0.6898, 0.5939], ["O", 0.9939, 0.496, 0.9671], ["Nb", 0.0721, 0.8598, 0.8191], ["O", 0.4852, 0.5055, 0.9656], ["O", 0.4779, 0.008, 0.9654], ["Nb", 0.3602, 0.3276, 0.6213], ["Nb", 0.6883, 0.8383, 0.9274], ["O", 0.9852, 0.9601, 0.8057], ["O", 0.4928, 0.5051, 0.593], ["Nb", 0.0032, 0.1836, 0.6204], ["O", 0.6595, 0.817, 0.5923], ["O", 0.8801, 0.0023, 0.6363], ["O", 0.9903, 0.9985, 0.592], ["O", 0.4906, 0.0031, 0.592], ["O", 0.512, 0.1433, 0.6861], ["O", 0.8344, 0.8063, 0.9175], ["Nb", 0.3485, 0.5178, 0.9409], ["O", 0.6317, 0.4929, 0.685], ["O", 0.4121, 0.8437, 0.7002], ["O", 0.4896, 0.8288, 0.6405], ["O", 0.0562, 0.6393, 0.6819], ["O", 0.8178, 0.3553, 0.8655], ["O", 0.9773, 0.4846, 0.5929], ["O", 0.6733, 0.7733, 0.7169], ["Nb", 0.8207, 0.3556, 0.6197], ["O", 0.2319, 0.5801, 0.9172], ["O", 0.7372, 0.1772, 0.7925], ["O", 0.8356, 0.1986, 0.9655], ["O", 0.9679, 0.3146, 0.6373], ["Nb", 0.1661, 0.8492, 0.7456], ["O", 0.844, 0.6962, 0.5916], ["O", 0.3673, 0.7974, 0.8582], ["O", 0.9099, 0.2867, 0.9117], ["Nb", 0.8777, 0.8336, 0.6203], ["Nb", 0.339, 0.0014, 0.9382], ["O", 0.0781, 0.7204, 0.8954], ["O", 0.5355, 0.2448, 0.7694], ["O", 0.1775, 0.2085, 0.6375], ["O", 0.2469, 0.9806, 0.8387], ["O", 0.0321, 0.8373, 0.6367], ["O", 0.3121, 0.1452, 0.9687], ["O", 0.7036, 0.987, 0.9035], ["O", 0.8004, 0.3698, 0.6948], ["O", 0.1352, 0.5503, 0.8626], ["Nb", 0.9819, 0.4906, 0.7152], ["O", 0.6473, 0.2211, 0.9184], ["O", 0.8472, 0.6846, 0.967], ["Zr", 0.1855, 0.1654, 0.9406], ["O", 0.6752, 0.8515, 0.9652], ["O", 0.4702, 0.9761, 0.8068], ["Nb", 0.9466, 0.0211, 0.7685], ["O", 0.1612, 0.3183, 0.5924], ["O", 0.1901, 0.341, 0.9664], ["Nb", 0.5047, 0.9665, 0.6751], ["O", 0.1796, 0.9152, 0.7077], ["O", 0.1183, 0.8019, 0.7884], ["O", 0.3562, 0.9533, 0.7551], ["O", 0.974, 0.46, 0.8136], ["O", 0.1787, 0.8337, 0.5912], ["O", 0.8507, 0.1771, 0.5926], ["Nb", 0.9175, 0.3208, 0.7848], ["O", 0.5881, 0.1025, 0.861], ["O", 0.8704, 0.5281, 0.9239], ["O", 0.2753, 0.3544, 0.9188]]}, "structure_after_r2scan": {"lattice_angstrom": [[9.228, 5.328, 0.0], [-9.228, 5.328, 0.0], [0.0, 0.0, 49.009]], "sites_fractional": [["Si", 0.9976, 0.4976, 0.5598], ["Si", 0.1668, 0.8326, 0.5584], ["Si", 0.9999, 0.9986, 0.5585], ["Si", 0.1652, 0.3304, 0.5593], ["Si", 0.3349, 0.6668, 0.5595], ["Si", 0.3341, 0.1684, 0.5588], ["Si", 0.5004, 0.4993, 0.5592], ["Si", 0.6659, 0.8304, 0.5591], ["Si", 0.5, 0.001, 0.559], ["Si", 0.6686, 0.3333, 0.5588], ["Si", 0.8343, 0.6684, 0.5584], ["Si", 0.8353, 0.1663, 0.5592], ["C", 0.1667, 0.6644, 0.5471], ["C", 0.3335, 0.0012, 0.5463], ["C", 0.1662, 0.1654, 0.5461], ["C", 0.3329, 0.4992, 0.5472], ["C", 0.5005, 0.8335, 0.5466], ["C", 0.5017, 0.334, 0.5465], ["C", 0.666, 0.665, 0.5461], ["C", 0.8323, 0.9983, 0.5466], ["C", 0.6678, 0.1658, 0.5466], ["C", 0.834, 0.5013, 0.5463], ["C", 0.0014, 0.8337, 0.546], ["C", 0.0007, 0.3332, 0.5464], ["Si", 0.1665, 0.6657, 0.5081], ["Si", 0.3333, 0.0004, 0.5078], ["Si", 0.1663, 0.1661, 0.5078], ["Si", 0.3329, 0.4999, 0.5081], ["Si", 0.5001, 0.8333, 0.5079], ["Si", 0.5005, 0.3337, 0.5079], ["Si", 0.6662, 0.666, 0.5077], ["Si", 0.8328, 0.9996, 0.5079], ["Si", 0.6668, 0.1662, 0.5079], ["Si", 0.8334, 0.5003, 0.5079], ["Si", 0.0004, 0.8335, 0.5076], ["Si", 0.0002, 0.3334, 0.5079], ["C", 0.1667, 0.5, 0.4951], ["C", 0.3333, 0.8333, 0.4951], ["C", 0.1667, 1.0, 0.4951], ["C", 0.3333, 0.3333, 0.4951], ["C", 0.5, 0.6667, 0.4951], ["C", 0.5, 0.1667, 0.4951], ["C", 0.6667, 0.5, 0.4951], ["C", 0.8333, 0.8333, 0.4951], ["C", 0.6667, 1.0, 0.4951], ["C", 0.8333, 0.3333, 0.4951], ["C", 0.0, 0.6667, 0.4951], ["C", 0.0, 0.1667, 0.4951], ["Si", 0.1667, 0.5, 0.4564], ["Si", 0.3333, 0.8333, 0.4564], ["Si", 0.1667, 1.0, 0.4564], ["Si", 0.3333, 0.3333, 0.4564], ["Si", 0.5, 0.6667, 0.4564], ["Si", 0.5, 0.1667, 0.4564], ["Si", 0.6667, 0.5, 0.4564], ["Si", 0.8333, 0.8333, 0.4564], ["Si", 0.6667, 1.0, 0.4564], ["Si", 0.8333, 0.3333, 0.4564], ["Si", 0.0, 0.6667, 0.4564], ["Si", 0.0, 0.1667, 0.4564], ["C", 0.1667, 0.6667, 0.4435], ["C", 0.3333, 0.0, 0.4435], ["C", 0.1667, 0.1667, 0.4435], ["C", 0.3333, 0.5, 0.4435], ["C", 0.5, 0.8333, 0.4435], ["C", 0.5, 0.3333, 0.4435], ["C", 0.6667, 0.6667, 0.4435], ["C", 0.8333, 0.0, 0.4435], ["C", 0.6667, 0.1667, 0.4435], ["C", 0.8333, 0.5, 0.4435], ["C", 0.0, 0.8333, 0.4435], ["C", 0.0, 0.3333, 0.4435], ["Si", 0.1667, 0.6667, 0.405], ["Si", 0.3333, 0.0, 0.405], ["Si", 0.1667, 0.1667, 0.405], ["Si", 0.3333, 0.5, 0.405], ["Si", 0.5, 0.8333, 0.405], ["Si", 0.5, 0.3333, 0.405], ["Si", 0.6667, 0.6667, 0.405], ["Si", 0.8333, 0.0, 0.405], ["Si", 0.6667, 0.1667, 0.405], ["Si", 0.8333, 0.5, 0.405], ["Si", 0.0, 0.8333, 0.405], ["Si", 0.0, 0.3333, 0.405], ["C", 1.0, 0.5, 0.3923], ["C", 0.1667, 0.8333, 0.3923], ["C", 0.0, 0.0, 0.3923], ["C", 0.1667, 0.3333, 0.3923], ["C", 0.3333, 0.6667, 0.3923], ["C", 0.3333, 0.1667, 0.3923], ["C", 0.5, 0.5, 0.3923], ["C", 0.6667, 0.8333, 0.3923], ["C", 0.5, 1.0, 0.3923], ["C", 0.6667, 0.3333, 0.3923], ["C", 0.8333, 0.6667, 0.3923], ["C", 0.8333, 0.1667, 0.3923], ["Si", 1.0, 0.5, 0.3537], ["Si", 0.1667, 0.8333, 0.3537], ["Si", 0.0, 0.0, 0.3537], ["Si", 0.1667, 0.3333, 0.3537], ["Si", 0.3333, 0.6667, 0.3537], ["Si", 0.3333, 0.1667, 0.3537], ["Si", 0.5, 0.5, 0.3537], ["Si", 0.6667, 0.8333, 0.3537], ["Si", 0.5, 1.0, 0.3537], ["Si", 0.6667, 0.3333, 0.3537], ["Si", 0.8333, 0.6667, 0.3537], ["Si", 0.8333, 0.1667, 0.3537], ["C", 0.1667, 0.6667, 0.3408], ["C", 0.3333, 0.0, 0.3408], ["C", 0.1667, 0.1667, 0.3408], ["C", 0.3333, 0.5, 0.3408], ["C", 0.5, 0.8333, 0.3408], ["C", 0.5, 0.3333, 0.3408], ["C", 0.6667, 0.6667, 0.3408], ["C", 0.8333, 0.0, 0.3408], ["C", 0.6667, 0.1667, 0.3408], ["C", 0.8333, 0.5, 0.3408], ["C", 0.0, 0.8333, 0.3408], ["C", 0.0, 0.3333, 0.3408], ["H", 0.1667, 0.6667, 0.319], ["H", 0.3333, 0.0, 0.319], ["H", 0.1667, 0.1667, 0.319], ["H", 0.3333, 0.5, 0.319], ["H", 0.5, 0.8333, 0.319], ["H", 0.5, 0.3333, 0.319], ["H", 0.6667, 0.6667, 0.319], ["H", 0.8333, 0.0, 0.319], ["H", 0.6667, 0.1667, 0.319], ["H", 0.8333, 0.5, 0.319], ["H", 0.0, 0.8333, 0.319], ["H", 0.0, 0.3333, 0.319], ["Si", 0.9991, 0.499, 0.0007], ["Si", 0.1648, 0.8309, 0.9995], ["Si", 0.0001, 0.0043, 0.9991], ["Si", 0.169, 0.3335, 0.0007], ["Si", 0.3313, 0.6625, 0.0001], ["Si", 0.3289, 0.162, 0.0019], ["Si", 0.4978, 0.4997, 0.9998], ["Si", 0.6669, 0.8352, 0.9996], ["Si", 0.4965, 0.0007, 0.9996], ["Si", 0.667, 0.334, 0.0003], ["Si", 0.8346, 0.6683, 0.0006], ["Si", 0.8326, 0.1703, 0.999], ["C", 0.166, 0.6659, 0.0125], ["C", 0.3306, 0.9966, 0.0134], ["C", 0.1655, 0.1668, 0.0137], ["C", 0.3335, 0.4994, 0.0138], ["C", 0.499, 0.8335, 0.0116], ["C", 0.4987, 0.3326, 0.0121], ["C", 0.6659, 0.6672, 0.0121], ["C", 0.8323, 0.002, 0.0118], ["C", 0.6645, 0.1658, 0.0126], ["C", 0.833, 0.5008, 0.0134], ["C", 0.001, 0.8364, 0.0124], ["C", 0.0011, 0.3332, 0.0127], ["Si", 0.1664, 0.6665, 0.0512], ["Si", 0.3325, 0.9988, 0.0516], ["Si", 0.166, 0.1665, 0.0517], ["Si", 0.3332, 0.4997, 0.0516], ["Si", 0.4999, 0.8334, 0.0509], ["Si", 0.4998, 0.3334, 0.0511], ["Si", 0.6663, 0.6667, 0.051], ["Si", 0.8331, 0.0005, 0.0508], ["Si", 0.6662, 0.1662, 0.0511], ["Si", 0.8333, 0.5001, 0.0515], ["Si", 0.0007, 0.8343, 0.051], ["Si", 0.0002, 0.333, 0.0512], ["C", 0.1667, 0.5, 0.0641], ["C", 0.3333, 0.8333, 0.0641], ["C", 0.1667, 1.0, 0.0641], ["C", 0.3333, 0.3333, 0.0641], ["C", 0.5, 0.6667, 0.0641], ["C", 0.5, 0.1667, 0.0641], ["C", 0.6667, 0.5, 0.0641], ["C", 0.8333, 0.8333, 0.0641], ["C", 0.6667, 1.0, 0.0641], ["C", 0.8333, 0.3333, 0.0641], ["C", 0.0, 0.6667, 0.0641], ["C", 0.0, 0.1667, 0.0641], ["Si", 0.1667, 0.5, 0.1028], ["Si", 0.3333, 0.8333, 0.1028], ["Si", 0.1667, 1.0, 0.1028], ["Si", 0.3333, 0.3333, 0.1028], ["Si", 0.5, 0.6667, 0.1028], ["Si", 0.5, 0.1667, 0.1028], ["Si", 0.6667, 0.5, 0.1028], ["Si", 0.8333, 0.8333, 0.1028], ["Si", 0.6667, 1.0, 0.1028], ["Si", 0.8333, 0.3333, 0.1028], ["Si", 0.0, 0.6667, 0.1028], ["Si", 0.0, 0.1667, 0.1028], ["C", 0.1667, 0.6667, 0.1156], ["C", 0.3333, 0.0, 0.1156], ["C", 0.1667, 0.1667, 0.1156], ["C", 0.3333, 0.5, 0.1156], ["C", 0.5, 0.8333, 0.1156], ["C", 0.5, 0.3333, 0.1156], ["C", 0.6667, 0.6667, 0.1156], ["C", 0.8333, 0.0, 0.1156], ["C", 0.6667, 0.1667, 0.1156], ["C", 0.8333, 0.5, 0.1156], ["C", 0.0, 0.8333, 0.1156], ["C", 0.0, 0.3333, 0.1156], ["Si", 0.1667, 0.6667, 0.1541], ["Si", 0.3333, 0.0, 0.1541], ["Si", 0.1667, 0.1667, 0.1541], ["Si", 0.3333, 0.5, 0.1541], ["Si", 0.5, 0.8333, 0.1541], ["Si", 0.5, 0.3333, 0.1541], ["Si", 0.6667, 0.6667, 0.1541], ["Si", 0.8333, 0.0, 0.1541], ["Si", 0.6667, 0.1667, 0.1541], ["Si", 0.8333, 0.5, 0.1541], ["Si", 0.0, 0.8333, 0.1541], ["Si", 0.0, 0.3333, 0.1541], ["C", 1.0, 0.5, 0.1669], ["C", 0.1667, 0.8333, 0.1669], ["C", 0.0, 0.0, 0.1669], ["C", 0.1667, 0.3333, 0.1669], ["C", 0.3333, 0.6667, 0.1669], ["C", 0.3333, 0.1667, 0.1669], ["C", 0.5, 0.5, 0.1669], ["C", 0.6667, 0.8333, 0.1669], ["C", 0.5, 1.0, 0.1669], ["C", 0.6667, 0.3333, 0.1669], ["C", 0.8333, 0.6667, 0.1669], ["C", 0.8333, 0.1667, 0.1669], ["Si", 1.0, 0.5, 0.2055], ["Si", 0.1667, 0.8333, 0.2055], ["Si", 0.0, 0.0, 0.2055], ["Si", 0.1667, 0.3333, 0.2055], ["Si", 0.3333, 0.6667, 0.2055], ["Si", 0.3333, 0.1667, 0.2055], ["Si", 0.5, 0.5, 0.2055], ["Si", 0.6667, 0.8333, 0.2055], ["Si", 0.5, 1.0, 0.2055], ["Si", 0.6667, 0.3333, 0.2055], ["Si", 0.8333, 0.6667, 0.2055], ["Si", 0.8333, 0.1667, 0.2055], ["C", 0.1667, 0.6667, 0.2184], ["C", 0.3333, 0.0, 0.2184], ["C", 0.1667, 0.1667, 0.2184], ["C", 0.3333, 0.5, 0.2184], ["C", 0.5, 0.8333, 0.2184], ["C", 0.5, 0.3333, 0.2184], ["C", 0.6667, 0.6667, 0.2184], ["C", 0.8333, 0.0, 0.2184], ["C", 0.6667, 0.1667, 0.2184], ["C", 0.8333, 0.5, 0.2184], ["C", 0.0, 0.8333, 0.2184], ["C", 0.0, 0.3333, 0.2184], ["H", 0.1667, 0.6667, 0.2402], ["H", 0.3333, 0.0, 0.2402], ["H", 0.1667, 0.1667, 0.2402], ["H", 0.3333, 0.5, 0.2402], ["H", 0.5, 0.8333, 0.2402], ["H", 0.5, 0.3333, 0.2402], ["H", 0.6667, 0.6667, 0.2402], ["H", 0.8333, 0.0, 0.2402], ["H", 0.6667, 0.1667, 0.2402], ["H", 0.8333, 0.5, 0.2402], ["H", 0.0, 0.8333, 0.2402], ["H", 0.0, 0.3333, 0.2402], ["O", 0.1291, 0.9467, 0.9259], ["O", 0.6303, 0.0211, 0.7417], ["O", 0.3847, 0.5012, 0.6375], ["O", 0.3614, 0.8667, 0.9132], ["O", 0.4782, 0.292, 0.643], ["O", 0.1131, 0.6249, 0.7368], ["O", 0.6814, 0.3409, 0.9671], ["O", 0.6817, 0.9674, 0.6868], ["O", 0.6885, 0.702, 0.638], ["O", 0.5077, 0.6577, 0.9195], ["O", 0.0128, 0.1695, 0.7794], ["Nb", 0.0891, 0.7885, 0.6747], ["O", 0.9071, 0.35, 0.7501], ["O", 0.7392, 0.8664, 0.7681], ["O", 0.3403, 0.1864, 0.5921], ["Nb", 0.6397, 0.2932, 0.6685], ["Zr", 0.9699, 0.7302, 0.9353], ["O", 0.7993, 0.4611, 0.6437], ["Nb", 0.8328, 0.3545, 0.944], ["O", 0.946, 0.6412, 0.8384], ["O", 0.0093, 0.0262, 0.9661], ["Nb", 0.5355, 0.0481, 0.7732], ["O", 0.284, 0.8713, 0.6545], ["O", 0.9041, 0.0251, 0.7296], ["O", 0.374, 0.1465, 0.9215], ["Nb", 0.4163, 0.9438, 0.8442], ["O", 0.3268, 0.6401, 0.9672], ["Nb", 0.234, 0.6882, 0.8944], ["O", 0.0738, 0.3759, 0.704], ["Nb", 0.5184, 0.6716, 0.621], ["Zr", 0.3332, 0.8464, 0.6145], ["O", 0.899, 0.7614, 0.6854], ["Nb", 0.9628, 0.4723, 0.8467], ["O", 0.831, 0.5657, 0.7289], ["O", 0.6812, 0.3332, 0.5919], ["Nb", 0.7417, 0.6194, 0.7052], ["O", 0.165, 0.8254, 0.9654], ["O", 0.0202, 0.8712, 0.7524], ["Nb", 0.7304, 0.1615, 0.8943], ["O", 0.6742, 0.188, 0.6403], ["Nb", 0.7092, 0.9235, 0.7227], ["O", 0.3499, 0.6813, 0.5939], ["O", 0.988, 0.4918, 0.9672], ["Nb", 0.0634, 0.8166, 0.8191], ["O", 0.4839, 0.4994, 0.9663], ["O", 0.477, 0.0018, 0.9662], ["Nb", 0.357, 0.3161, 0.6211], ["Nb", 0.6803, 0.8203, 0.9279], ["O", 0.9722, 0.9109, 0.8055], ["O", 0.4924, 0.5, 0.5932], ["Nb", 0.0025, 0.1788, 0.62], ["O", 0.6612, 0.8126, 0.5927], ["O", 0.8767, 0.9977, 0.6362], ["O", 0.9913, 0.9959, 0.5923], ["O", 0.4876, 0.9947, 0.5926], ["O", 0.5055, 0.1082, 0.6845], ["O", 0.8257, 0.7872, 0.9183], ["Nb", 0.3417, 0.5035, 0.9422], ["O", 0.6188, 0.4527, 0.686], ["O", 0.4039, 0.8086, 0.7026], ["O", 0.4831, 0.8095, 0.6407], ["O", 0.0456, 0.6069, 0.6819], ["O", 0.8156, 0.3161, 0.8631], ["O", 0.9792, 0.484, 0.593], ["O", 0.6508, 0.7231, 0.7195], ["Nb", 0.8235, 0.351, 0.6183], ["O", 0.2135, 0.556, 0.9196], ["O", 0.7375, 0.1439, 0.7923], ["O", 0.834, 0.1948, 0.9661], ["O", 0.9708, 0.3114, 0.6373], ["Nb", 0.158, 0.8074, 0.7452], ["O", 0.8433, 0.6912, 0.5917], ["O", 0.3642, 0.7718, 0.8603], ["O", 0.903, 0.274, 0.9123], ["Nb", 0.8731, 0.829, 0.6197], ["Nb", 0.3353, 0.9859, 0.9393], ["O", 0.0805, 0.7116, 0.8968], ["O", 0.5289, 0.2047, 0.7727], ["O", 0.1753, 0.1991, 0.6376], ["O", 0.2338, 0.9412, 0.8393], ["O", 0.0181, 0.8246, 0.6388], ["O", 0.3095, 0.1385, 0.9688], ["O", 0.7014, 0.9723, 0.9044], ["O", 0.7916, 0.3322, 0.6933], ["O", 0.1256, 0.5222, 0.8646], ["Nb", 0.971, 0.4491, 0.7132], ["O", 0.6424, 0.2072, 0.9192], ["O", 0.8457, 0.6774, 0.9676], ["Zr", 0.1803, 0.1507, 0.9405], ["O", 0.6719, 0.8425, 0.9654], ["O", 0.4727, 0.9442, 0.8086], ["Nb", 0.9297, 0.9671, 0.7681], ["O", 0.162, 0.3155, 0.5928], ["O", 0.1882, 0.3337, 0.9669], ["Nb", 0.4877, 0.9245, 0.6759], ["O", 0.172, 0.8777, 0.708], ["O", 0.1173, 0.7627, 0.789], ["O", 0.3463, 0.9164, 0.7564], ["O", 0.9915, 0.4146, 0.8116], ["O", 0.1758, 0.8292, 0.5917], ["O", 0.8498, 0.1752, 0.5927], ["Nb", 0.918, 0.2768, 0.7827], ["O", 0.5633, 0.0796, 0.8643], ["O", 0.8626, 0.5153, 0.9235], ["O", 0.2741, 0.3416, 0.9196]]}, "definitions": "The barrier for holes is the channel's valence edge less the insulator's, and that for electrons is the insulator's conduction edge less the channel's. By our own rule, the glass's valence edge passes over one filled level for every 20 anions, which in oxides usually puts it 0.2 to 0.7 eV under the highest, and with nitrogen can put it further. Its conduction edge passes over up to as many empty levels that are spread over fewer than ten atoms.", "run_times": ["r²SCAN and HSE06 on the channel's crystal (8 atoms): 8 s on 16 vCPUs (Intel Xeon).", "melt, quench and vibrations of the glass with PET-MAD, 6 runs (100 atoms): 1,898 to 2,114 s each on 4 vCPUs (AMD EPYC).", "r²SCAN relaxation of the glass in the DFT code, 6 runs (100 atoms): 199 to 458 s each on 16 vCPUs (AMD EPYC).", "levels of the glass in the DFT code, once with HSE06 and twice with dielectric-dependent PBE0, 6 runs (100 atoms): 321 to 491 s each on 16 vCPUs (AMD EPYC, Intel Xeon).", "melt and quench of the insulator on the channel with PET-MAD, 10 runs (273 atoms): 690 to 1,683 s each on 16 vCPUs (AMD EPYC, Intel Xeon).", "r²SCAN relaxation of the stack in the DFT code, 10 runs (369 atoms): 214 to 602 s each on 16 vCPUs (AMD EPYC, Intel Xeon)."]}